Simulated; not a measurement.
{"formula": "CrBr3", "space_group": "R-3", "property": "phonon spectrum", "method": {"name": "harmonic phonons by finite displacements in r²SCAN+U+rVV10", "program": "The DFT code for the forces and phonopy 4.13 for the interpolation, with our own scripts for the force constants and sums", "known_error": "In our tests of r²SCAN on magnetic insulators, mostly with a U, the highest optical frequency at Γ, without any longitudinal shift, was typically 1% from the measured one and at worst 35% (17 crystals), and the entropy, which lacks the spins' part, up to 22% too low (4)."}, "notes": ["The force constants are from frozen waves at 4 distinct wavevectors, on a superlattice that is at least 12 Å across.", "The LO–TO splitting is from Born charges and ε∞ found by perturbation theory with PBEsol+U, on the crystal as relaxed in PBEsol+U, with a U of 2.8 eV on Cr, so the longitudinal modes and the highest frequency are less sure than the rest.", "The optical frequencies at Γ are without the shift of the longitudinal modes.", "The sums over the modes are given whether or not the crystal survives to each temperature, and leave out anharmonicity, thermal expansion and the spins' part.", "An instability between the calculated wavevectors could be missed, as could a weak one to a uniform strain.", "The Debye temperature is that of a Debye spectrum with the same mean frequency, and can lie far from the usual one, which rests on the sound waves.", "The dispersion's lines are in the reciprocal axes of the conventional cell, and run from Γ up to the wave that doubles the primitive cell. A point with * is interpolated, which is least sure for the lowest branches, and can make a real mode imaginary. At ζ = 0 the longitudinal modes have their shift for that direction.", "Wavevectors q are in the reciprocal axes of the conventional cell.", "The remaining notes are on the crystal's structure and ground state.", "In our tests on five chlorides and bromides, the gap in r²SCAN with a U was up to 1.5 eV too narrow.", "r²SCAN+U+rVV10 can choose the wrong magnetic order, or give one to a crystal that really has none."], "caution": "Some of these results are doubtful; see the notes after them.", "structure": {"cell": {"a": 6.34, "c": 18.343}, "sites": [["Cr", "6c", 0, 0, 0.1664], ["Br", "18f", -0.0184, 0.3159, 0.0883]], "relaxed_in": "r²SCAN+U+rVV10 (U = 1 eV on Cr)", "starting_structure": "a measured one from the Crystallography Open Database"}, "values": {"has_imaginary_modes": false, "highest_frequency_cm-1": 315, "optical_frequencies_at_gamma_cm-1": [74, 74, 85, 106, 113, 113, 120, 142, 142, 149, 149, 157, 157, 180, 180, 239, 256, 256, 277, 277, 306], "highest_longitudinal_frequency_at_gamma_cm-1": 311, "frequencies_at_zone_boundary_cm-1": {"q = (0, 0, 3/2)": [21, 21, 45, 74, 74, 81, 106, 109, 109, 118, 140, 140, 150, 150, 158, 158, 177, 180, 239, 256, 256, 276, 276, 315], "q = (1/2, 0, 1/2)": [41, 53, 55, 77, 88, 91, 92, 94, 106, 110, 124, 143, 149, 153, 160, 160, 177, 181, 242, 256, 270, 283, 294, 294], "q = (0, 1/2, 1)": [42, 55, 56, 77, 89, 92, 92, 100, 105, 109, 120, 140, 149, 153, 160, 162, 176, 180, 242, 257, 266, 285, 291, 296]}, "dispersion_cm-1": {"(ζ, 0, 0)": {"ζ = 0": [0, 0, 0, 74, 74, 85, 106, 113, 113, 120, 142, 142, 149, 149, 157, 158, 180, 180, 239, 256, 277, 277, 282, 306], "ζ = 3/8*": [34, 40, 68, 73, 82, 87, 93, 94, 113, 115, 123, 142, 149, 152, 160, 161, 178, 181, 242, 256, 269, 284, 292, 295], "ζ = 3/4*": [36, 39, 57, 75, 77, 82, 94, 99, 115, 123, 129, 140, 149, 152, 159, 159, 177, 181, 240, 255, 265, 282, 285, 303], "ζ = 9/8*": [24, 33, 39, 75, 75, 82, 103, 104, 112, 122, 137, 140, 149, 151, 158, 159, 177, 181, 239, 256, 259, 278, 279, 311], "ζ = 3/2": [42, 55, 56, 77, 89, 92, 92, 100, 105, 109, 120, 140, 149, 153, 160, 162, 176, 180, 242, 257, 266, 285, 291, 296]}, "(ζ, ζ, 0)": {"ζ = 0": [0, 0, 0, 74, 74, 85, 106, 113, 113, 120, 142, 142, 149, 149, 157, 158, 180, 180, 239, 256, 277, 277, 282, 306], "ζ = 1/6*": [25, 38, 59, 74, 76, 86, 94, 97, 116, 119, 133, 136, 147, 153, 158, 162, 179, 181, 241, 257, 268, 283, 291, 298], "ζ = 1/4*": [41, 53, 69, 71, 75, 91, 93, 98, 99, 121, 130, 133, 145, 156, 158, 165, 178, 180, 245, 258, 263, 286, 289, 298], "ζ = 1/3*": [53, 54, 70, 76, 77, 80, 92, 93, 104, 125, 128, 128, 144, 157, 158, 166, 177, 179, 248, 257, 259, 286, 289, 299], "ζ = 1/2": [42, 55, 56, 77, 89, 92, 92, 100, 105, 109, 120, 140, 149, 153, 160, 162, 176, 180, 242, 257, 266, 285, 291, 296]}, "(0, 0, ζ)": {"ζ = 0": [0, 0, 0, 74, 74, 85, 106, 113, 113, 120, 142, 142, 149, 149, 157, 157, 180, 180, 239, 256, 256, 277, 277, 311], "ζ = 3/8*": [8, 8, 16, 74, 74, 84, 106, 112, 112, 119, 141, 141, 149, 149, 157, 157, 180, 180, 239, 256, 256, 277, 277, 312], "ζ = 3/4*": [15, 15, 31, 74, 74, 83, 106, 111, 111, 119, 141, 141, 149, 149, 158, 158, 179, 180, 239, 256, 256, 277, 277, 313], "ζ = 9/8*": [19, 19, 41, 74, 74, 82, 106, 110, 110, 118, 140, 140, 150, 150, 158, 158, 177, 180, 239, 256, 256, 277, 277, 314], "ζ = 3/2": [21, 21, 45, 74, 74, 81, 106, 109, 109, 118, 140, 140, 150, 150, 158, 158, 177, 180, 239, 256, 256, 276, 276, 315]}}, "density_of_states": {"bin_width_cm-1": 20, "percent_of_modes": [0, 3, 6, 10, 13, 7, 9, 14, 9, 3, 0, 1, 8, 5, 10, 1]}, "mean_frequency_cm-1": 153, "mean_frequency_by_element_cm-1": {"Cr": 236, "Br": 126}, "debye_temperature_of_the_mean_frequency_K": 294, "widest_gap_cm-1": 58, "branch_groups": [{"branches": 16, "range_cm-1": [0, 166], "kinetic_energy_percent": {"Br": 92}}, {"branches": 2, "range_cm-1": [176, 181], "kinetic_energy_percent": {"Br": 100}}, {"branches": 1, "range_cm-1": [239, 248], "kinetic_energy_percent": {"Cr": 77, "Br": 23}}, {"branches": 5, "range_cm-1": [255, 315], "kinetic_energy_percent": {"Cr": 81, "Br": 19}}], "zero_point_energy_meV_per_atom": 28.5, "vibrational_free_energy_meV_per_atom": {"50 K": 28, "100 K": 23, "200 K": 0, "298 K": -33, "600 K": -178, "1000 K": -430}, "vibrational_entropy_J_per_K_mol_atoms": {"50 K": 5.2, "100 K": 14.1, "200 K": 27.8, "298 K": 37.0, "600 K": 53.9, "1000 K": 66.6}, "isochoric_heat_capacity_J_per_K_mol_atoms": {"50 K": 8.9, "100 K": 16.8, "200 K": 22.1, "298 K": 23.6, "600 K": 24.6, "1000 K": 24.8}, "isochoric_specific_heat_at_298_K_J_per_g_K": 0.323, "mean_on_site_force_constant_N_per_m": {"Cr": 189, "Br": 90}, "rms_displacement_along_one_axis_at_298_K_Å": {"Cr": 0.107, "Br": 0.123}, "rms_displacement_along_one_axis_at_0_K_Å": {"Cr": 0.044, "Br": 0.047}, "rms_displacement_by_axis_at_298_K_Å": {"Cr": {"c": 0.122, "perpendicular to c": 0.098}, "Br": {"c": 0.133, "perpendicular to c": 0.118}}}, "measured": ["Measured: heat capacity 96.4 J/(mol K) (298.15 K).", "Measured: heat capacity 96.4 J/(mol K), or 24.1 J/(K·mol of atoms) (298.15 K).", "Measured: highest zone-centre phonon 278 cm⁻¹ (rhombohedral BiI3 type, single crystal, Raman spectroscopy).", "Measured: standard entropy 160 J/(mol K), or 40 J/(K·mol of atoms) (trigonal).", "Measured: standard entropy 159.7 J/(mol K) (298.15 K)."], "ground_state": {"method": "r²SCAN+U+rVV10", "program": "dft", "energy_above_hull_meV_per_atom": 0, "magnetic_order": "ferromagnetic"}, "notes_on_the_results": {"notes": ["The zone's boundary is listed only where a wave doubles the cell. The softest mode there has 81% of its kinetic energy on Br and 19% on Cr, and moves the atoms mostly perpendicular to c.", "The displacements are rough, since they rest on long waves that slide layers, chains or molecules past one another.", "The forces are those of its calculated ferromagnetic order at 0 K."]}, "run_times": {"this_property": ["r²SCAN+U+rVV10 single point (8 atoms, 128 k-points, spin-polarised): 14 s on 4 vCPUs (AMD EPYC).", "r²SCAN+U+rVV10 single point, 39 runs (spin-polarised): from 9 s (8 atoms, 128 k-points) to 1.9 min (16 atoms, 64 k-points) on 16 vCPUs, summing to 14 min.", "PBEsol+U single point (8 atoms, 50 k-points, spin-polarised): 6 s on 4 vCPUs (AMD EPYC).", "PBEsol+U relaxation (8 atoms, 50 k-points, spin-polarised, 7 steps): 10 s on 4 vCPUs (AMD EPYC).", "PBEsol+U relaxation (8 atoms, 196 k-points, spin-polarised, 2 steps): 5 s on 16 vCPUs (AMD EPYC).", "PBEsol+U single point with band energies (8 atoms, 196 k-points, bands at 66 k-points, spin-polarised): 22 s on 16 vCPUs (Intel Xeon).", "PBEsol+U single point with band energies, 2 runs (8 atoms, 196 k-points, spin-polarised): 14 s (bands at 45 k-points) and 17 s (bands at 43 k-points) on 4 vCPUs (AMD EPYC).", "PBEsol+U DFPT permittivity and Born charges with their ground state (8 atoms, 81 k-points, 200-point k-mesh for the field's response in a reduced basis, 600-point k-mesh for the sum of the electric susceptibility, spin-polarised): 88 s on 16 vCPUs (AMD EPYC).", "phonopy, phonon spectrum and thermal properties from given force constants (8 atoms): 3 s on 4 vCPUs (AMD EPYC).", "phonopy, phonon density of states from given force constants (8 atoms): 2 s on 4 vCPUs (AMD EPYC).", "phonopy, phonon dispersion from given force constants (8 atoms): 1 s on 4 vCPUs (Intel Xeon).", "Together these used 4.3 vCPU-hours."]}}